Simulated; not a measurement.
{"formula": "BaRh2Zn", "space_group": "R3m", "property": "electric field gradients and quadrupole couplings", "method": {"name": "r²SCAN", "program": "dft", "known_error": "In our tests on 74 crystals, none a known magnet or with a U, 83 quadrupole couplings lay typically 10% from the measured ones, but small ones can be far off, and in four salts with nearly degenerate d orbitals Fe's Mössbauer splittings were mostly 1.6 to 3 times too large."}, "notes": ["The gradients are for atoms at rest. Vzz is the tensor's principal value of largest size. A coupling is the size of eQVzz/h, for the isotope's tabulated quadrupole moment Q (Stone, IAEA, INDC(NDS)-0833, 2021). A site's number counts its element's sites in the structure's order.", "The gradients are those of the magnetic state, whose order, uneven filling of the orbitals or slight distortion can give a site a gradient or an asymmetry that the structure's symmetry forbids. Where it makes a site's atoms differ, the largest is given. An NQR line leaves out the hyperfine field of that order, which would split it."], "caution": "Some of these results are doubtful; see the notes after them.", "values": {"sites": {"Ba": {"Vzz_1e21_V_per_m2": -15.8, "asymmetry": 0.0, "isotope": "137Ba", "quadrupole_coupling_size_MHz": 90.4, "highest_NQR_line_MHz": 45.2}, "Rh1": {"Vzz_1e21_V_per_m2": -0.47, "asymmetry": 0.0}, "Rh2": {"Vzz_1e21_V_per_m2": -1.8, "asymmetry": 0.0}, "Zn": {"Vzz_1e21_V_per_m2": 11.0, "asymmetry": 0.0, "Vzz_axis": "along c", "isotope": "67Zn", "quadrupole_coupling_size_MHz": 32.4, "highest_NQR_line_MHz": 9.72}}}, "structure": {"cell": {"a": 4.404, "c": 16.63}, "sites": [["Ba", "3a", 0, 0, 0], ["Rh", "3a", 0, 0, 0.1828], ["Rh", "3a", 0, 0, 0.5057], ["Zn", "3a", 0, 0, 0.8148]], "relaxed_in": "r²SCAN", "starting_structure": "a calculated one from the Alexandria database"}, "ground_state": {"method": "r²SCAN", "program": "dft", "energy_above_hull_meV_per_atom": 33, "magnetic_order": "ferromagnetic", "kind_of_order_is_decided_in_this_method": false}, "notes_on_the_results": {"notes": ["At Ba, Rh1 and Rh2, a coarser mesh of k-points may change the gradient by up to a quarter, or by 0.04 × 10²¹ V/m² where it is small.", "The remaining notes are on the crystal's structure and ground state.", "The crystal lies 33 meV per atom above another structure of this formula, one from Alexandria in space group R-3m.", "The magnetic order is undecided, since the lowest states are too close to rank with confidence. DFT often gives a metal weak moments that the real one lacks, so this one's may not be real."]}, "run_times": {"this_property": ["r²SCAN single point with electric field gradients, 2 runs (4 atoms, spin-polarised): 73 s (5,324 k-points) and 2.5 min (12,800 k-points) on 16 vCPUs (AMD EPYC)."]}}